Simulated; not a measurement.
{"formula": "Sc2PtSn", "space_group": "P2_1/m", "property": "relaxed structure and formation energy", "method": {"name": "r²SCAN", "program": "dft", "known_error": "On alloys and other crystals with few anions or none in our tests, it missed measured formation enthalpies by 0.05 eV per atom and volumes by 1.5% on average. Its competing phases and elements may have used one too. Put on one zero, their energies agreed within 0.13 meV per atom in nine of ten, but about one magnetic run in fifty ended in another state."}, "notes": ["A learned potential took the relaxation's first steps, and DFT finished it. No distortion of lower symmetry was looked for, except any that an order of spins or orbitals brings, so the crystal may be unstable against one.", "The values with spin–orbit coupling rest on a further run, with no atom moved. All the others leave it out.", "The hull is built from a list of measured and predicted phases of these elements, in the same method. Most of those were relaxed by a learned potential and then loosely by DFT, which in a few left the potential's cell as it was.", "In our tests the cohesive energies of 22 transition metals missed by 0.4 eV per atom on average, and a compound carries its elements' errors in proportion.", "The states at the Fermi level are averaged over about 0.1 eV.", "A label such as Sc1 counts that element's sites, in the structure's order.", "The formation energy is relative to hcp Sc (ferromagnetic in r²SCAN, unlike the real metal; the moments lower that metal by about 40 meV per Sc atom), fcc Pt and grey Sn.", "Our list of phases has no other structure of this formula, so none was compared.", "r²SCAN puts grey tin, the reference for Sn, about 0.1 eV per atom too far below white tin, the metal (against the real difference in Mehl et al., arXiv:2010.07168). So a metal's formation energy can be about 0.1 eV too high for each Sn atom, as our fit to measured intermetallics also finds, with a wide scatter. That changes its energy above the hull only where elemental Sn is a competing phase."], "values": {"formation_energy_eV_per_atom": -1.045, "energy_above_hull_meV_per_atom": 0, "cohesive_energy_eV_per_atom": 5.29, "band_gap_eV": 0.0, "states_at_fermi_level_per_eV_per_atom": 0.19, "unenhanced_sommerfeld_coefficient_mJ_per_K2_per_mol_of_atoms": 0.44, "density_g_per_cm3": 8.06, "volume_Å3_per_atom": 20.8, "magnetic_order": "none", "formation_energy_with_spin_orbit_eV_per_atom": -1.036, "band_gap_with_spin_orbit_eV": 0.0, "states_at_fermi_level_with_spin_orbit_per_eV_per_atom": 0.2, "dimensions_of_bonding": 3, "is_polar": false, "nearest_neighbours_Å": {"Sc–Pt": 2.76, "Pt–Sn": 2.87}, "neighbours": {"Sc1": "4 Pt (1 at 2.76, 2 at 2.80 and 1 at 3.21 Å), 3 Sn (2 at 2.93 and 1 at 3.06 Å) and 5 Sc (1 at 3.26, 2 at 3.27 and 2 at 3.54 Å)", "Sc2": "3 Pt (1 at 2.84 and 2 at 2.90 Å), 4 Sn (1 at 2.98 and 3 at 3.06 Å) and 5 Sc (1 at 3.26, 2 at 3.40 and 2 at 3.54 Å)", "Pt": "7 Sc at 2.76 to 3.21 Å and 3 Sn (2 at 2.87 and 1 at 3.20 Å)", "Sn": "3 Pt (2 at 2.87 and 1 at 3.20 Å) and 7 Sc (2 at 2.93, 1 at 2.98 and 4 at 3.06 Å)"}, "lowest_mixture_of_other_formulas": [{"formula": "Sc5Sn3", "space_group": "P6_3/mcm", "share_of_atoms": 0.4, "formation_energy_eV_per_atom": -0.753, "structure_is_from": "the Materials Project"}, {"formula": "ScPt", "space_group": "Cmcm", "share_of_atoms": 0.3, "formation_energy_eV_per_atom": -1.32, "structure_is_from": "OQMD"}, {"formula": "ScPtSn", "space_group": "F-43m", "share_of_atoms": 0.3, "formation_energy_eV_per_atom": -1.107, "structure_is_from": "OQMD"}], "energy_above_that_mixture_meV_per_atom": -16}, "structure": {"cell": {"a": 5.722, "b": 4.416, "c": 7.112, "beta": 112.17}, "sites": [["Sc", "2e", 0.1679, 0.25, 0.4371], ["Sc", "2e", 0.2564, 0.25, 0.9181], ["Pt", "2e", 0.6489, 0.25, 0.3085], ["Sn", "2e", 0.6956, 0.25, 0.7718]], "relaxed_in": "r²SCAN", "before_relaxation": {"source": "a calculated one from the Alexandria database", "space_group": "P2_1/m", "cell": {"a": 5.754, "b": 4.444, "c": 7.098, "beta": 112.47}, "sites": [["Sc", "2e", 0.1649, 0.25, 0.4335], ["Sc", "2e", 0.2553, 0.25, 0.9168], ["Pt", "2e", 0.6502, 0.25, 0.3092], ["Sn", "2e", 0.6963, 0.25, 0.7743]]}}, "notes_on_the_results": {"notes": ["The ScPt in the mixture lies 15 meV per atom below a measured form, which is in space group Pm-3m (COD 1523662).", "The ScPtSn in the mixture lies 28 meV per atom below a measured form, which is in space group P-62c (COD 7222598).", "The relaxed crystal is itself among the listed phases, one from Alexandria.", "No lower state came from starting with parallel spins.", "It has no gap, as the valence and conduction bands overlap, by at least 0.26 eV.", "With spin–orbit coupling it has no gap, as the valence and conduction bands overlap by at least 0.24 eV. Without it there is none, as they overlap by at least 0.26 eV. The two overlaps come from different k-points, so a change in them needn't all be the coupling's."]}, "run_times": {"relaxation_and_ground_state": ["The learned potential PET-MAD, first guess at the structure, which DFT may not use (8 atoms): 14 s on 4 vCPUs (AMD EPYC).", "r²SCAN single point, 4 runs (8 atoms): from 9 s (200 k-points, light settings) to 66 s (200 k-points, spin-polarised, light settings) on 4 vCPUs, summing to 1.9 min.", "r²SCAN single point (8 atoms, 504 k-points): 7 s on 16 vCPUs (AMD EPYC).", "r²SCAN relaxation (8 atoms, 240 k-points, 7 steps): 35 s on 4 vCPUs (Intel Xeon 6975P-C).", "r²SCAN single point with band energies, 3 runs (8 atoms, 270 k-points): from 28 s (bands at 15 k-points) to 37 s (bands at 378 k-points) on 4 vCPUs, summing to 96 s.", "r²SCAN single point with band energies (8 atoms, 270 k-points, bands at 1,210 k-points): 4 s on one H100 GPU.", "r²SCAN single point with density of states (8 atoms, 120 k-points, 960-point k-mesh for the density of states): 17 s on 4 vCPUs (AMD EPYC).", "r²SCAN+SOC single point with density of states (8 atoms, 120 k-points, 960-point k-mesh for the density of states): 3 s on one H100 GPU.", "r²SCAN+SOC single point with band energies (8 atoms, 120 k-points, bands at 16 k-points): 15 s on 16 vCPUs (AMD EPYC).", "Together these used 24 vCPU-minutes and 7 s of an H100."]}}